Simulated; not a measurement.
{"formula": "Sr12Ga6Al", "space_group": "Im-3", "property": "magnetic ground state among collinear orders", "method": {"name": "r²SCAN", "program": "dft", "known_error": "On metals with no moment on V to Ni or in an f shell in our tests, it told rightly whether a magnet has a net moment or is an antiferromagnet in 4 of 7, gave moments to 7 of 18 that have no magnetic order, and made weak magnets' moments several times too large. Its competing phases and elements may have used any of our builds. Put on one zero, their energies agreed within 0.13 meV per atom in nine of ten, but about one magnetic run in fifty ended in another state."}, "notes": ["The moments are spins alone, and a site's is that within a sphere whose radius is about 0.4 of its atom's shortest bond.", "The polarisation is averaged over about 0.1 eV."], "caution": "Some of these results are doubtful; see the notes after them.", "structure": {"cell": {"a": 11.198}, "sites": [["Sr", "24g", 0, 0.1852, 0.2952], ["Ga", "12e", 0.1116, 0, 0.5], ["Al", "2a", 0, 0, 0]], "relaxed_in": "r²SCAN", "starting_structure": "a calculated one from the Alexandria database"}, "values": {"magnetic_order": "ferromagnetic", "kind_of_order_is_decided_in_this_method": true, "net_moment_μB_per_formula_unit": 3.57, "magnetisation_T": 0.059, "site_moments_μB": {"Sr": 0.05, "Ga": 0.05}, "spin_polarisation_at_fermi_level_percent": 49, "list_of_orders": [{"order": "parallel spins", "energy_meV_per_magnetic_atom": 0}, {"order": "no moments", "energy_meV_per_magnetic_atom": 29}]}, "ground_state": {"method": "r²SCAN", "program": "dft", "energy_above_hull_meV_per_atom": 89}, "notes_on_the_results": {"notes": ["By their coarse meshes of k-points, the list's energies can be several meV off.", "DFT often gives a metal weak moments that the real one lacks, so this one's may not be real.", "This is the lowest state found from seven collinear starts. The list's distances and energies, per Sr or Ga atom, are from rougher runs with fewer k-points, on the structure relaxed from parallel spins. With the two compared states relaxed and with the full k-points, the best other state lies 28 meV per Sr or Ga atom higher. Most of the moment lies outside the spheres of the atoms that count as magnetic, so these energies aren't couplings between those atoms' spins."]}}